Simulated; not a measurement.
{"formula": "GaTi4S8", "space_group": "F-43m", "property": "effective masses", "method": {"name": "HSE06 without spin–orbit coupling or phonons, as the bare bands' conductivity masses, averaged over each edge's carriers at 300 K", "program": "dft"}, "notes": ["Holes at 300 K, from the DFT code's levels in HSE06, without spin–orbit coupling, which isn't set up here for magnets. The sums are on a k-mesh of 600 points, which is filled where there are carriers. HSE06's levels were found at 370 distinct points, and give a gap of 0.69 eV.", "HSE06 can hold up moments and open a false gap in a compound that is really a metal, as many with one d electron or a mixed valence are.", "The remaining notes are on the crystal's structure and ground state.", "Without a U, r²SCAN can turn an insulating sulfide or selenide with moments into a metal, as r²SCAN did GaV₄S₈ in our tests, though most such metals had no gap in HSE06 either.", "r²SCAN can give a metal moments that are too large, or that the real one lacks, and can choose the wrong order."], "caution": "Some of these results are doubtful; see the notes after them.", "structure": {"cell": {"a": 9.998}, "sites": [["Ga", "4a", 0, 0, 0], ["Ti", "16e", 0.3873, 0.3873, 0.3873], ["S", "16e", 0.1324, 0.1324, 0.1324], ["S", "16e", 0.6241, 0.6241, 0.6241]], "relaxed_in": "r²SCAN", "starting_structure": "a calculated one from the Materials Project"}, "values": {"electron_mass_mₑ": 0.75, "electron_density_of_states_mass_mₑ": 1.2, "effective_density_of_conduction_states_at_300_K_per_cm3": 3.4e+19, "hole_mass_mₑ": 2.1, "hole_density_of_states_mass_mₑ": 2.0, "effective_density_of_valence_states_at_300_K_per_cm3": 7e+19}, "ground_state": {"method": "r²SCAN", "program": "dft", "energy_above_hull_meV_per_atom": 0, "magnetic_order": "antiferromagnetic"}, "notes_on_the_results": {"notes": ["Electrons at 300 K, from the DFT code's levels in HSE06, without spin–orbit coupling, which isn't set up here for magnets. The sums are on a k-mesh of 1,944 points, which is filled where there are carriers. HSE06's levels were found at 373 distinct points, and give a gap of 0.69 eV.", "Over all their valleys, the conductivity mass is 0.75 mₑ in all directions. The density-of-states mass is 1.22 mₑ, and so the complexity factor is 2.1, which is that mass over the conductivity mass's harmonic mean in all three directions, both unrounded, to the power 3/2. Among the calculated states within 0.1 eV of the edge, the next band of its spin lies at least 0.10 eV higher at the same wavevector.", "The magnetic cell is twice as large as the crystal's primitive cell. That folds the bands, so the next band can be the same one, brought from another wavevector.", "In these bands the largest site moment is 0.62 μB, against r²SCAN's 0.47 μB. The masses are averaged over any magnetic domains, with the moments held in their order, which a real crystal may have lost at 300 K.", "Over all their valleys, the conductivity mass is 2.11 mₑ in all directions. The density-of-states mass is 1.98 mₑ, and so the complexity factor is 0.9, which is that mass over the conductivity mass's harmonic mean in all three directions, both unrounded, to the power 3/2. Among the calculated states within 0.1 eV of the edge, the next band of its spin lies at least 0.16 eV lower at the same wavevector."], "on_the_method": {"known_error": "We have no test on magnets or on so narrow a gap, and in our tests on 15 crystals without moments and with gaps over 1 eV, HSE06's electron masses were typically 10% from the measured ones, while holes' are less sure."}}, "run_times": {"this_property": ["HSE06 single point with band energies (26 atoms, 32 k-points, bands at 2 k-points, spin-polarised): 12 min on 16 vCPUs (AMD EPYC).", "HSE06 single point with band energies, 104 runs (26 atoms, 32 k-points, spin-polarised): from 12 min (bands at 2 k-points) to 39 min (bands at 7 k-points) on 32 vCPUs, summing to 35 h.", "PBEsol+U single point, 8 runs (26 atoms, 4 k-points, spin-polarised): 19 s to 5.0 min each on 4 vCPUs, summing to 21 min.", "PBEsol+U search for the lowest filling of the orbitals (26 atoms, 4 k-points, spin-polarised, light settings): 6.6 min on 4 vCPUs (AMD EPYC).", "Together these used 1112 vCPU-hours."]}}